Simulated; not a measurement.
{"material": "amorphous Ge₂₅Te₄₆Se₂₉", "family": "infrared chalcogenide glasses", "design": {"base": "Te", "second": "Se", "second_percent": 29, "third": "Ge", "third_percent": 25, "fourth": null, "fourth_percent": 0}, "nominal_atomic_percent": {"Ge": 25.0, "Se": 29.0, "Te": 46.0}, "method": "One cell of this glass, which learned potentials quenched from the melt and DFT then relaxed. One cell's values scatter about the glass's. The melts were cooled under a load, which was chosen to bring six trial glasses near their measured densities. So fast a quench leaves more disorder than a real glass has, and the composition may really crystallise or unmix. VASP then calculated the cells in r²SCAN+rVV10 at one k-point, without spin. A cell counts as relaxed if no force is over 0.15 eV/Å. A learned potential proposes how the ions follow a strain or a field, and directions in which it slides are pinned. That can leave one cell's modulus a fifth too high. The moduli are Voigt's averages, an upper bound. Neighbours are counted within 0.4 Å of the sum of their covalent radii but not across four-membered rings, and their means are over the atoms. The mean bond length averages each kind of bond's median. The formation energy is from the elements' crystals and molecules, whose runs had their own cutoff and k-meshes, with no correction. The electrons' responses are plain r²SCAN's. The spectrum is of independent electrons on a finer mesh, with the empty bands raised by HSE06's shift. Tauc's line is fitted where α is 100,000 to 400,000 per cm. The index is at 1550 nm, from that spectrum alone. The index leaves out the defects' absorption, below the Tauc gap or under 0.25 eV in r²SCAN. A nearly gapless cell's index can be a fifth from the others'.", "check_against_measurements": {"summary": "Against measurements on chalcogenide films and glasses, this method's mean error, and its root-mean-square error in a change, were: density 3% low and 4% (32 cases, and 1 with no value); Young's modulus 14% low and 20% (32 cases); index 7% high and 11% (18 cases); dielectric constant κ 4% high and 24% (8 cases, and 2 with no value); Tauc gap 22% low and 29% (27 cases). Over amorphous materials of all sorts, they were 1% high and 2% for 50 bond lengths, and 1% high and 13% for 53 coordination numbers. Between like materials the Tauc gap did no better than predicting no change. There were too few cases to judge dielectric constant κ. No formation energy or thermal conductivity was compared.", "properties": {"density": {"bar": "met", "least_change_taken_as_resolved": "10%"}, "Young's modulus": {"bar": "missed, with an error in a change of 20%, against a bar of 13% and 44% for predicting no change", "least_change_taken_as_resolved": "22%"}, "refractive index": {"bar": "missed, with an error in a change of 11%, against a bar of 3.5% and 22% for predicting no change", "least_change_taken_as_resolved": "13%"}, "mean bond length": {"bar": "missed, with an error in a change of 2.7% among films, against a bar of 2% and 22% for predicting no change", "least_change_taken_as_resolved": "4%"}, "mean coordination number": {"bar": "missed, with an error in a change of 13% (15% among films), against a bar of 10% and 69% for predicting no change", "least_change_taken_as_resolved": "17%"}}, "failed": {"Tauc gap, between like materials": "an error in a change of 29%, against a bar of 9% and 24% for predicting no change"}}, "atoms_in_the_cell": {"Ge": 25, "Se": 29, "Te": 46}, "density_g_per_cm3": 4.978, "youngs_modulus_gpa": 21.052, "mean_coordination": 2.72, "mean_bond_length_angstrom": 2.6, "formation_energy_ev_per_atom": -0.036, "bulk_modulus_gpa": 15.445, "shear_modulus_gpa": 8.27, "failures": [], "structure_from_the_learned_potential": {"cubic_cell_side_angstrom": 14.909, "positions_angstrom": {"Ge": [[12.14, 1.137, 8.284], [14.878, 8.204, 5.728], [3.752, 12.634, 9.556], [10.978, 12.658, 9.067], [12.033, 9.885, 10.606], [4.151, 11.433, 12.586], [0.812, 5.671, 7.346], [6.219, 10.735, 11.461], [2.679, 10.069, 4.09], [2.797, 13.107, 6.068], [9.194, 14.06, 2.567], [9.78, 9.062, 9.792], [8.827, 2.728, 4.306], [4.806, 7.427, 10.187], [3.157, 5.789, 0.36], [14.593, 11.98, 4.599], [13.763, 9.329, 13.159], [4.76, 6.017, 7.318], [4.55, 9.265, 0.948], [2.915, 2.351, 0.412], [6.17, 14.653, 4.315], [0.665, 2.032, 8.629], [2.195, 10.178, 11.806], [9.051, 3.35, 8.244], [8.664, 14.067, 11.926]], "Se": [[2.563, 8.076, 0.336], [0.487, 13.089, 6.534], [11.053, 14.195, 7.27], [4.846, 9.702, 3.273], [6.514, 8.354, 11.551], [10.275, 0.872, 3.875], [10.789, 2.553, 9.664], [13.744, 7.859, 0.109], [11.148, 5.208, 2.811], [10.046, 3.798, 6.089], [3.451, 10.831, 6.214], [4.922, 2.737, 14.012], [0.69, 10.757, 13.564], [3.681, 14.381, 7.899], [14.011, 0.502, 9.636], [13.093, 11.65, 9.393], [9.386, 11.059, 8.349], [6.344, 5.987, 5.52], [3.798, 13.616, 11.733], [13.825, 8.306, 11.03], [1.285, 11.564, 2.888], [11.771, 10.577, 12.955], [4.608, 8.291, 7.983], [10.882, 13.891, 11.115], [1.719, 7.92, 4.168], [6.615, 8.358, 0.286], [2.864, 4.763, 6.493], [6.952, 14.616, 2.068], [0.854, 7.973, 7.932]], "Te": [[9.791, 7.923, 12.875], [10.175, 8.698, 2.123], [2.191, 14.825, 14.813], [4.263, 11.742, 0.214], [9.424, 11.977, 4.127], [7.13, 1.506, 8.134], [12.881, 2.463, 6.154], [7.841, 10.111, 1.9], [8.534, 5.848, 9.034], [12.797, 5.01, 12.286], [6.091, 11.615, 9.04], [4.41, 5.028, 13.034], [8.481, 5.571, 13.784], [0.476, 0.416, 12.737], [8.139, 11.67, 12.902], [8.074, 3.36, 12.104], [7.297, 12.93, 5.837], [11.699, 11.059, 2.082], [13.758, 5.832, 5.525], [9.017, 0.688, 14.016], [13.076, 10.003, 5.342], [10.411, 13.413, 0.392], [12.862, 3.091, 2.669], [1.009, 4.232, 0.007], [8.802, 4.416, 2.3], [2.456, 7.555, 11.408], [7.521, 8.314, 5.873], [2.92, 1.957, 9.937], [11.633, 6.423, 14.389], [10.983, 7.124, 8.192], [13.582, 1.46, 14.658], [3.594, 14.313, 3.868], [5.571, 4.932, 9.622], [0.035, 4.884, 2.757], [14.552, 4.398, 9.34], [6.856, 0.719, 10.812], [0.103, 0.739, 3.053], [0.682, 1.842, 5.98], [10.099, 7.83, 5.447], [3.571, 2.639, 2.909], [2.046, 4.337, 11.204], [13.045, 13.768, 3.5], [11.58, 2.611, 13.159], [1.594, 11.179, 9.497], [4.535, 5.233, 2.464], [6.408, 2.288, 5.141]]}}, "structure_relaxed_by_dft": {"cubic_cell_side_angstrom": 14.93, "positions_angstrom": {"Ge": [[12.178, 1.248, 8.395], [14.855, 8.217, 5.448], [3.869, 12.712, 9.609], [11.183, 12.777, 9.209], [12.326, 9.922, 10.569], [4.335, 11.482, 12.661], [0.617, 5.753, 7.301], [6.375, 10.883, 11.417], [3.011, 10.029, 4.174], [2.853, 13.093, 6.076], [9.062, 14.208, 2.756], [10.019, 9.18, 9.873], [8.808, 2.725, 4.418], [4.84, 7.567, 10.283], [2.914, 5.636, 0.426], [14.775, 11.916, 4.288], [13.958, 9.287, 13.225], [4.578, 6.11, 7.362], [4.403, 8.925, 0.941], [2.8, 2.109, 0.497], [6.079, 14.913, 4.424], [0.639, 2.2, 8.762], [2.373, 10.257, 11.968], [9.049, 3.452, 8.2], [8.737, 14.244, 11.932]], "Se": [[2.236, 7.939, 0.595], [0.525, 12.752, 6.403], [11.173, 14.274, 7.387], [5.071, 9.53, 3.174], [6.804, 8.517, 11.243], [10.191, 0.803, 4.25], [10.739, 2.662, 9.684], [13.941, 7.868, 0.163], [11.083, 5.022, 2.756], [10.013, 3.994, 6.055], [3.898, 10.971, 6.192], [4.591, 2.47, 13.888], [0.783, 10.839, 13.631], [3.498, 14.432, 7.963], [14.015, 0.672, 9.814], [13.325, 11.807, 9.505], [9.613, 11.16, 8.452], [6.132, 6.288, 5.567], [3.844, 13.661, 11.822], [14.123, 8.36, 11.037], [1.654, 11.431, 2.823], [11.915, 10.461, 12.949], [4.095, 8.295, 8.142], [11.01, 14.052, 11.239], [2.024, 7.888, 4.406], [6.084, 7.505, 0.15], [2.727, 4.78, 6.605], [6.908, 0.143, 2.19], [0.369, 8.072, 7.801]], "Te": [[10.086, 7.908, 12.735], [9.804, 8.104, 2.074], [2.15, 14.546, 0.059], [4.621, 11.467, 0.281], [8.871, 11.922, 3.951], [7.061, 1.689, 8.106], [12.941, 2.538, 6.248], [7.904, 9.559, 0.701], [8.468, 5.902, 9.051], [13.002, 5.083, 12.486], [6.278, 11.92, 9.048], [4.321, 4.933, 13.131], [8.717, 5.601, 13.835], [0.557, 0.23, 12.845], [8.29, 11.818, 12.907], [8.037, 3.3, 12.2], [7.448, 13.418, 5.984], [10.462, 10.96, 1.409], [13.715, 5.848, 5.328], [8.895, 1.021, 13.948], [13.115, 9.967, 4.735], [10.481, 13.873, 0.624], [12.8, 2.859, 2.741], [0.833, 3.88, 14.884], [8.776, 4.115, 2.223], [2.848, 7.67, 12.009], [7.3, 8.506, 6.294], [2.89, 2.129, 10.092], [11.637, 6.509, 14.603], [10.985, 7.168, 8.199], [13.673, 1.407, 14.698], [3.543, 14.443, 3.949], [5.552, 5.068, 9.641], [14.836, 4.724, 2.612], [14.452, 4.569, 9.342], [6.872, 0.767, 10.78], [0.124, 0.792, 3.141], [0.641, 1.68, 6.16], [9.853, 7.992, 5.682], [3.548, 2.689, 2.924], [2.072, 4.582, 11.148], [13.342, 13.568, 2.9], [11.809, 2.697, 13.136], [1.971, 10.904, 9.503], [4.82, 5.067, 2.118], [6.313, 2.55, 5.23]]}}, "run_times": ["melt and quench on a learned NEP in LAMMPS, and an anneal on PET-MAD-S 1.6, 6 runs (100 atoms): 922 to 1,188 s each on 4 vCPUs (AMD EPYC).", "r²SCAN+rVV10 relaxation in VASP, 6 runs (100 atoms): 862 to 1,961 s each on 16 vCPUs (AMD EPYC, Intel Xeon).", "r²SCAN response to a field in VASP, with no result, 3 runs: 113 to 6,733 s each on 16 vCPUs (AMD EPYC, Intel Xeon).", "r²SCAN+rVV10 elastic constants in VASP, 6 runs (100 atoms): 1,119 to 1,627 s each on 16 vCPUs (AMD EPYC).", "HSE06 levels in VASP, 4 runs (100 atoms): 177 to 321 s each on 16 vCPUs (AMD EPYC, Intel Xeon).", "r²SCAN optical spectrum in VASP, 4 runs (100 atoms): 765 to 934 s each on 16 vCPUs (AMD EPYC).", "r²SCAN response to a field in VASP (100 atoms): 4,344 s on 16 vCPUs (AMD EPYC).", "r²SCAN+rVV10 force constants in VASP (100 atoms): 849 s on 16 vCPUs (AMD EPYC)."]}